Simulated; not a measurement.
{"formula": "Y3CuTe2", "space_group": "C2/m", "property": "electric field gradients and quadrupole couplings", "method": {"name": "r²SCAN+rVV10", "program": "dft", "known_error": "In our tests on 74 crystals, 83 quadrupole couplings of various elements lay typically 10% from the measured ones, and within 25% four times in five, though small ones can be far off."}, "notes": ["The gradients are for atoms at rest. Vzz is the tensor's principal value of largest size. A coupling is the size of eQVzz/h, for the isotope's tabulated quadrupole moment Q (Stone, IAEA, INDC(NDS)-0833, 2021). A site's number counts its element's sites in the structure's order.", "Spin–orbit coupling is left out, which can move the gradients at and beside Te. In our tests it moved some heavy elements' by next to nothing, and Bi's in Bi₂Se₃ by over half."], "caution": "Some of these results are doubtful; see the notes after them.", "structure": {"cell": {"a": 7.252, "b": 12.576, "c": 7.568, "beta": 108.85}, "sites": [["Y", "4i", 0.2806, 0, 0.7779], ["Y", "8j", 0.2461, 0.3231, 0.7719], ["Cu", "4g", 0, 0.3311, 0], ["Te", "2a", 0, 0, 0], ["Te", "2d", 0, 0.5, 0.5], ["Te", "4h", 0, 0.1574, 0.5]], "relaxed_in": "r²SCAN+rVV10", "starting_structure": "a calculated one from the Alexandria database"}, "values": {"sites": {"Y1": {"Vzz_1e21_V_per_m2": -1.86, "asymmetry": 0.06}, "Y2": {"Vzz_1e21_V_per_m2": -1.42, "asymmetry": 0.17}, "Cu": {"Vzz_1e21_V_per_m2": -1.36, "asymmetry": 0.02, "Vzz_axis": "at 57° to its shortest bond (to Y)", "isotope": "63Cu", "quadrupole_coupling_size_MHz": 7.22, "highest_NQR_line_MHz": 3.61}, "Te1": {"Vzz_1e21_V_per_m2": -1.13, "asymmetry": 0.21}, "Te2": {"Vzz_1e21_V_per_m2": -7.81, "asymmetry": 0.0}, "Te3": {"Vzz_1e21_V_per_m2": 4.1, "asymmetry": 0.72}}}, "ground_state": {"method": "r²SCAN+rVV10", "program": "dft", "energy_above_hull_meV_per_atom": 71, "magnetic_order": "none"}, "notes_on_the_results": {"notes": ["At Cu, a coarser mesh of k-points changes the gradient by 5%.", "By Löwdin's projections, Cu's d orbitals hold 9.68 electrons, and dxy + dx²−y² − (dxz + dyz)/2 − dz² is 0.00, with z along the axis of Vzz. These counts move charge from anions to cations, so they compare only between sites with like neighbours, and to about 0.03 electron. A positive imbalance makes Vzz more positive, but uneven p orbitals, which aren't counted, often outweigh it.", "At Y1, Y2, Te1, Te2 and Te3, a coarser mesh of k-points may change the gradient by up to a quarter, or by 0.04 × 10²¹ V/m² where it is small."]}, "run_times": {"this_property": ["r²SCAN+rVV10 single point with electric field gradients, 2 runs (12 atoms): 21 s (294 k-points) and 39 s (648 k-points) on 16 vCPUs.", "r²SCAN+rVV10 single point (12 atoms, 294 k-points): 29 s on 16 vCPUs (AMD EPYC).", "Together these used 24 vCPU-minutes."]}}